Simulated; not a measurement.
{"formula": "Sc3Zn3O", "space_group": "Fd-3m", "property": "surface energy and work function", "of": {"face": "(1 1 0)", "terminations": ["Zn, with 2 Sc at 0.22 Å beneath it as cut", "Sc2Zn3O, with Zn at 1.37 Å beneath it as cut"]}, "method": {"name": "r²SCAN on a slab", "program": "dft", "known_error": "In our r²SCAN tests, work functions were 0.2 eV too low on average and up to 0.7 (37 faces of 16 crystals), and five elements' mean surface energies within 21% of measurement; compounds' are untested."}, "notes": ["The surface stress is rough: in our test on one face of a metal, it went from 0.8 to 1.9 N/m with the mesh and the thickness.", "The cut breaks 19.8 Sc–Sc (3.17 to 3.18 Å), 17.8 Sc–Zn (2.86 to 3.08 Å), 13.9 Zn–Zn (2.57 to 2.74 Å) and 5.9 Sc–O (2.24 Å) bonds per nm², for the two new faces together.", "The slab's two sides differ, so its energy and stress are their means, and any pair of numbers is in the order of the terminations.", "The slab is bare and stoichiometric. A learned potential (PET-OMat) chose its cut and starting positions, from which r²SCAN relaxed it, with its middle held. A reconstruction may have been missed, and no other thickness was tried."], "structure": {"origin_choice": 2, "cell": {"a": 11.955}, "sites": [["Sc", "48f", 0.4367, 0.125, 0.125], ["Zn", "16c", 0, 0, 0], ["Zn", "32e", 0.2061, 0.2061, 0.2061], ["O", "16d", 0.5, 0.5, 0.5]], "relaxed_in": "r²SCAN", "starting_structure": "a calculated one from the Alexandria database", "slab": {"atoms": 84, "thickness_A": 12.7, "surface_cell": {"a": 8.45, "b": 11.96, "gamma": 90.0}}}, "values": {"mean_surface_energy_J_per_m2": 1.56, "work_function_eV": [3.34, 3.46], "mean_tensile_surface_stress_averaged_over_directions_N_per_m": 1.2, "outer_atoms_move_out_from_slab_middle_A": [{"Zn": -0.11}, {"Sc": 0.01, "Zn": {"least": -0.14, "greatest": -0.03}, "O": -0.22}]}, "ground_state": {"method": "r²SCAN", "program": "dft", "energy_above_hull_meV_per_atom": 0, "magnetic_order": "none"}, "notes_on_the_results": {"notes": ["Another cut of this face gives 1.62 J/m², as the mean of its two sides."]}, "run_times": {"this_property": ["The learned potential PET-OMat, first guess at the structure, which DFT may not use (28 atoms): 9 s on 4 vCPUs (AMD EPYC).", "The learned potential PET-OMat, screening and relaxations of candidate slabs, 4 runs: from 68 s (at most 112 atoms, 1 face) to 4.5 min (at most 112 atoms, 6 faces) on 16 vCPUs (AMD EPYC), summing to 9.5 min.", "r²SCAN relaxation in a fixed cell (56 atoms, 25 k-points, cell with vacuum, 6 steps): 3.7 min on 4 vCPUs (Intel Xeon 6975P-C).", "r²SCAN relaxation in a fixed cell, 3 runs (cell with vacuum): from 75 s (56 atoms, 25 k-points, 5 steps) to 3.5 min (56 atoms, 25 k-points, 7 steps) on 16 vCPUs, summing to 7.0 min.", "r²SCAN relaxation in a fixed cell (84 atoms, 20 k-points, cell with vacuum, 5 steps): 8 s on one H100 GPU.", "r²SCAN single point, 5 runs: from 2.4 min (56 atoms, 49 k-points, cell with vacuum) to 9.6 min (28 atoms, 560 k-points) on 4 vCPUs, summing to 27 min.", "r²SCAN single point, 3 runs (cell with vacuum): from 58 s (56 atoms, 49 k-points) to 1.7 min (84 atoms, 35 k-points) on 16 vCPUs (AMD EPYC), summing to 4.3 min.", "Together these used 7.6 vCPU-hours and 8 s of an H100.", "These runs were for 5 cuts of its faces together."]}}